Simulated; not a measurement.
{"formula": "Sb2Se3", "space_group": "Pnma", "property": "a dopant's or impurity's charge states, levels and formation energy", "of": {"defect": "interstitial Na"}, "series": ["Guests between the atoms in Sb2Se3 (Pnma)", "Na between the atoms in different crystals"], "results": {"r²SCAN+rVV10": {"method": {"name": "r²SCAN+rVV10 supercell at one k-point, searched from several starting structures in PBEsol, corrected for its size, and set against HSE06's band edges, with the energies of the states that are stable or nearly so from a larger supercell of 120 atoms at four k-points", "program": "VASP 6.6.1 for the supercells and the alignment of the band edges, and our DFT code for the host's permittivities, gap in HSE06 and competing phases, with our own scripts for the search, the relaxations and the size correction", "known_error": "As it's run here, against 10 measured levels of interstitials (all in Si or Ge), this method was 0.08 eV off on average, or 7% of the gap (18% at worst), where guessing mid-gap is 27% off. Any that it didn't find in the gap (2) count as at its edge. That passed our mark. The tests of the method as it's run here weren't blind: the calculation, and our rules for which values count, were refined after results on those cases had been seen, though nothing was fitted to them. Formation energies were checked only for 8 interstitial 3d metals in Si, and were 0.43 eV (16%) from measured ones on average, and mostly too low.", "formation_energies": "They are VASP's, all raised by 0.01 eV, which is our DFT code's difference from it on single points at a charge of +1, each with its own elements. That is because VASP's PAW files here are lighter."}, "values": {"host_band_gap_in_HSE06_eV": 1.41, "stable_charges": [1], "further_charges_may_be_stable": true, "transition_levels": [], "formation_energy_with_fermi_level_at_valence_band_top_eV": {"+1": 0.04}, "formation_energy_with_fermi_level_in_mid_gap_eV": 0.75, "growth_for_these_energies": {"favours_the_defect": "most", "chemical_potentials_from_elements_at_0_K_eV": {"Na": -2.04}, "in_equilibrium_with": ["elemental Sb", "solid NaSbSe₂ (structure by analogy)"]}}, "bader_charges": {"method": "Bader's partition of r²SCAN+rVV10's density in our DFT code, on VASP's structures and spins, in units of e. They are usually much smaller than formal charges.", "by_the_cell's_charge": {"+1": {"guest": 0.84, "nearest_neighbours": [{"element": "Sb", "count": 3, "mean_charge": 0.93, "in_the_perfect_crystal": 1.01}, {"element": "Se", "count": 6, "mean_charge": -0.73, "in_the_perfect_crystal": -0.67}]}, "−1": {"guest": 0.83, "nearest_neighbours": [{"element": "Sb", "count": 1, "mean_charge": 0.4, "in_the_perfect_crystal": 1.01}, {"element": "Se", "count": 4, "mean_charge": -0.78, "in_the_perfect_crystal": -0.68}]}}}, "second_code": {"method": "Our DFT code repeated the stable states in r²SCAN+rVV10 as single points on VASP's structures and spins, with its own PAW files and its own energies of the elements. It then searched each for a lower electronic state, with the spin free and the atoms held. The structures, the band edges, any change in a larger supercell and any hydrogen-like estimate are taken from the first calculation, so those aren't checked.", "formation_energy_from_the_elements_in_mid_gap": {"VASP_eV": -1.3, "dft_eV": -1.29, "difference_as_percent": 0.8}, "search_by_charge": {"+1": "It found no state more than 0.05 eV lower.", "−1": "It found no state more than 0.05 eV lower."}}}, "HSE06": {"method": {"name": "HSE06 supercell at one k-point, with the atoms relaxed from where r²SCAN+rVV10 left them after a search in PBEsol, and corrected for its size, with r²SCAN+rVV10's changes of energy in a larger supercell of 120 atoms at four k-points", "program": "Our DFT code, after the semilocal runs in VASP 6.6.1, with our own scripts for the search, the relaxations and the size correction", "known_error": "As it's run here, against 9 measured levels of interstitials (all in Si or Ge), this method was 0.13 eV off on average, or 12% of the gap (28% at worst), where guessing mid-gap is 26% off. Any that it didn't find in the gap (2) count as at its edge. That missed our pass mark, since it lacked over a fifth of the levels. It gave no value for 1 more. The tests of the method as it's run here weren't blind: the calculation, and our rules for which values count, were refined after results on those cases had been seen, though nothing was fitted to them."}, "values": {"host_band_gap_eV": 1.44, "stable_charges": [1], "further_charges_may_be_stable": true, "transition_levels": []}}, "DD-RSH-CAM": {"method": {"name": "DD-RSH-CAM supercell at one k-point, with the atoms relaxed from where r²SCAN+rVV10 left them after a search in PBEsol, and corrected for its size, with r²SCAN+rVV10's changes of energy in a larger supercell of 120 atoms at four k-points", "program": "Our DFT code, after the semilocal runs in VASP 6.6.1, with our own scripts for the search, the relaxations and the size correction", "known_error": "As it's run here, against 9 measured levels of interstitials (all in Si or Ge), this method was 0.23 eV off on average, or 20% of the gap (54% at worst), and mostly too high, where guessing mid-gap is 26% off. Any that it didn't find in the gap (2) count as at its edge. That missed our pass mark, since it lacked over a fifth of the levels. It gave no value for 1 more. The tests of the method as it's run here weren't blind: the calculation, and our rules for which values count, were refined after results on those cases had been seen, though nothing was fitted to them."}, "values": {"host_band_gap_eV": 1.37, "stable_charges": [1], "further_charges_may_be_stable": true, "transition_levels": []}}}, "agreement": "The functionals r²SCAN+rVV10, HSE06 and DD-RSH-CAM agree that this defect can turn positive (a donor level), and that it is stable at a charge of +1. A level counts here however deep it is, and needn't dope the crystal. Further charges may be stable in each. These results aren't independent: the hybrids start from r²SCAN+rVV10's structures and spins, or from each other's, and try no other charge, and r²SCAN+rVV10 takes HSE06's band edges.", "formation_energy_from_the_elements_in_mid_gap": {"about": "The guest comes from its element at 0 K, and any atom that it replaces returns to its own, so no compound limits their chemical potentials. The Fermi level is in the middle of HSE06's gap, and each method has its own lowest charge there. The elements have r²SCAN's structures and magnetic orders in each method, but for weak moments and moves worth under 0.05 eV, and any change that r²SCAN found in a larger supercell is added in each. Unless it's noted otherwise, the r²SCAN and rev-vdW-DF2 values are VASP's, shifted by our DFT code's difference from it on single points in r²SCAN. The HSE06 value comes from the same code and supercells as its levels, with no dispersion forces. The rev-vdW-DF2 value comes from single points in VASP on r²SCAN's structures and spins, at each charge within 0.5 eV of the lowest in r²SCAN. HSE06's and rev-vdW-DF2's formation energies haven't been checked against measurements.", "r²SCAN+rVV10": {"program": "VASP, shifted towards our DFT code", "charge": 1, "energy_eV": -1.29}, "HSE06": {"program": "our DFT code", "charge": 1, "energy_eV": -1.09, "by_charge_with_fermi_level_at_valence_band_top_eV": {"+1": -1.81}}, "rev-vdW-DF2": {"program": "VASP, shifted towards our DFT code", "charge": 1, "energy_eV": -0.99}, "agreement": {"on_the_sign": "they agree", "spread_eV": 0.3, "spread_as_percent_of_the_mean_size": 27}}, "explaining_quantities": {"about": "These are for the first supercell, and the charges that came out stable, except those whose energy is only an estimate. Each functional relaxes from the last one's structure, and stops once it's predicted to gain under 8 meV more (16 in r²SCAN, after its first step), so distances may be a few hundredths of an Å off its own minimum, or still the last one's. One k-point can split bonds that should be equal, by as much as 6% for a soft centre in a narrow gap, and so a splitting of that size doesn't show a real distortion. A guest's move off its site may be false too. Orbitals are Kohn–Sham ones at the supercell's one k-point, which misses the band edges, and count from that functional's own valence-band top with no correction for the cell's charge, so they aren't transition levels. The nearest atoms needn't all be bonded.", "host_band_edges_on_r²SCAN+rVV10's_structure_with_the_mean_potentials_aligned": {"r²SCAN+rVV10": {"valence_band_top_eV": 0.0, "conduction_band_bottom_eV": 1.09}, "HSE06": {"valence_band_top_eV": -0.21, "conduction_band_bottom_eV": 1.21}}, "host_static_permittivity_in_r²SCAN_principal_values": [12.8, 101.4, 108.6], "r²SCAN+rVV10": {"moments_and_shares": "within VASP's atomic spheres", "by_charge": {"+1": {"nearest_atoms_Å": {"Se": [2.88, 2.89, 2.98, 2.99, 3.03, 3.27], "Sb": [3.06, 3.08, 3.15]}, "largest_move_of_a_host_atom_Å": 0.28, "the_cell's_moment_μB": 0, "highest_filled_orbital": {"eV": -0.13, "percent_on_the_guest": 0}, "lowest_empty_orbital": {"eV": 1.33, "percent_on_the_guest": 1}}, "-1": {"is_settled": false, "nearest_atoms_Å": {"Se": [2.72, 2.83, 2.88, 2.96], "Sb": [2.97]}, "largest_move_of_a_host_atom_Å": 1.55, "the_cell's_moment_μB": 0, "highest_filled_orbital": {"eV": 0.45, "percent_on_the_guest": 1}, "lowest_empty_orbital": {"eV": 1.29, "percent_on_the_guest": 0}}}}, "HSE06": {"moments_and_shares": "Hirshfeld's and Voronoi's, in our DFT code", "by_charge": {"+1": {"nearest_atoms_Å": {"Se": [2.88, 2.89, 3.0, 3.0, 3.05, 3.27], "Sb": [3.08, 3.1, 3.17]}, "largest_move_of_a_host_atom_Å": 0.28, "the_cell's_moment_μB": 0, "highest_filled_orbital": {"eV": -0.14, "percent_on_the_guest": 0}, "lowest_empty_orbital": {"eV": 1.76, "percent_on_the_guest": 0}}, "-1": {"is_settled": false, "nearest_atoms_Å": {"Se": [2.74, 2.85, 2.88, 2.99], "Sb": [2.96]}, "largest_move_of_a_host_atom_Å": 1.51, "the_cell's_moment_μB": 0, "highest_filled_orbital": {"eV": 0.5, "percent_on_the_guest": 3}, "lowest_empty_orbital": {"eV": 1.79, "percent_on_the_guest": 0}}}}, "DD-RSH-CAM": {"moments_and_shares": "Hirshfeld's and Voronoi's, in our DFT code", "by_charge": {"+1": {"nearest_atoms_Å": {"Se": [2.88, 2.9, 3.0, 3.0, 3.04, 3.27], "Sb": [3.08, 3.1, 3.17]}, "largest_move_of_a_host_atom_Å": 0.28, "the_cell's_moment_μB": 0, "highest_filled_orbital": {"eV": -0.14, "percent_on_the_guest": 0}, "lowest_empty_orbital": {"eV": 1.67, "percent_on_the_guest": 1}}, "-1": {"is_settled": false, "nearest_atoms_Å": {"Se": [2.73, 2.84, 2.88, 2.98], "Sb": [2.97]}, "largest_move_of_a_host_atom_Å": 1.52, "the_cell's_moment_μB": 0, "highest_filled_orbital": {"eV": 0.48, "percent_on_the_guest": 3}, "lowest_empty_orbital": {"eV": 1.67, "percent_on_the_guest": 0}}}}}, "structure": {"host": {"relaxed_in": "r²SCAN+rVV10", "relaxed_by": "our DFT code", "cell": {"a": 12.011, "b": 3.989, "c": 11.609}, "sites": [["Sb", "4c", 0.0304, 0.25, 0.171], ["Sb", "4c", 0.3552, 0.25, 0.9615], ["Se", "4c", 0.0531, 0.25, 0.6286], ["Se", "4c", 0.2104, 0.25, 0.3061], ["Se", "4c", 0.3721, 0.25, 0.5542]], "starting_structure": "a measured one from the Crystallography Open Database"}, "defect_in_r²SCAN+rVV10": {"supercell_vectors_Å": [[0.0, 0.0, -11.609], [0.0, -11.966, 0.0], [-12.011, 0.0, 0.0]], "the_16_nearest_atoms_from_the_guest_by_charge_Å": {"+1": [["Se", -1.94, -2.03, 0.66], ["Se", -1.93, 2.05, 0.66], ["Se", 0.01, -1.94, -2.26], ["Se", 1.02, 0.01, 2.82], ["Se", 0.01, 2.03, -2.25], ["Sb", 2.18, 2.08, 0.53], ["Sb", 2.17, -2.12, 0.53], ["Sb", -2.89, 0.02, -1.25], ["Se", 3.14, -0.02, -0.92], ["Sb", 1.24, 0.04, -3.59], ["Se", -2.85, 0.04, 3.59], ["Sb", -2.68, -3.98, -1.13], ["Se", 1.04, -3.98, 2.74], ["Se", 1.04, 3.99, 2.74], ["Sb", -2.67, 4.03, -1.13], ["Sb", -4.06, -1.96, 2.28]], "-1, not settled": [["Se", 2.71, 0.2, -0.23], ["Se", -0.39, -1.92, 2.05], ["Se", -0.39, 2.02, 2.02], ["Se", 0.37, 0.07, -2.94], ["Sb", -2.75, 0.02, -1.11], ["Sb", 0.72, 0.05, 3.94], ["Se", -3.87, 0.05, 1.32], ["Sb", -1.28, -3.99, -0.39], ["Se", -2.66, 2.6, -2.02], ["Sb", -1.28, 4.02, -0.36], ["Se", -2.61, -2.6, -2.11], ["Sb", 3.3, -1.77, -2.1], ["Sb", 3.32, 2.21, -2.06], ["Se", 2.52, -3.78, -0.15], ["Sb", -2.79, -1.99, 3.03], ["Sb", -2.77, 2.04, 3.05]]}}}, "notes": {"on all the methods": ["Charges from +1 to −1 were calculated, in a supercell of 60 atoms whose images lie 11.6 Å apart. There, at one mean-value k-point, away from Γ, VASP relaxed 65 defect structures with PBEsol, and then, with r²SCAN+rVV10, the best at each charge that the defect held. A relaxation stops, often at its first step in the second functional, once it is predicted to gain under 4 meV more in the first or 8 meV in the second (16 after its first step), and that gain is counted. One that runs out of steps may have up to 50 meV left. The size correction (after Kumagai and Oba) uses a static permittivity of 13 to 109 by axis. Of the structures in PBEsol, 40 began from random places, at charges of +1 and −1, and eleven of these came to no usable end. An earlier best structure at each such charge was also relaxed further in PBEsol, towards a tolerance of 0.2 meV. Where PBEsol left other forms near the best there, the lowest few were relaxed in r²SCAN+rVV10 too. Last, one in PBEsol began from the best structure of a nearby charge. That stage, with its finds carried to nearby charges, lowered the first supercell's own state by 0.20 eV at −1. Since the first supercell's size can decide between close structures, one more of them, at a charge of +1, was relaxed in r²SCAN+rVV10 in a larger one too. No clearly lower state came of that.", "At a charge of −1 the defect has more electrons than its kind usually holds. The extra electrons may be trapped on the host's atoms beside it, and no run shows whether they would be lower if trapped far away.", "Only its likeliest places and some random ones were calculated, so a lower one may have been missed.", "A guest that takes a host atom's site, and leaves that atom between the others, can count as this defect too, but the search often misses such forms. The values aren't compared with those of the two as separate defects, which may cost less.", "Only the nearest neighbours are listed, so longer bonds may be left out.", "Every value leaves out spin–orbit coupling, which in r²SCAN+rVV10 narrows the host's gap by 0.09 eV (8%).", "The host was relaxed with its symmetry kept. On a coarser k-mesh that both codes took, VASP's gap with the supercell's PAW files differs from our DFT code's in HSE06 by −0.030 eV (−2.1%), and in DD-RSH-CAM by −0.054 eV (−4.0%). The conduction-band bottom is set by our DFT code's gap, so depths below it from VASP's cells would change by as much against VASP's own.", "DD-RSH-CAM's share of exact exchange comes from the electronic permittivity in r²SCAN, and wasn't made self-consistent. Fitted to the screening in the random-phase approximation on r²SCAN's bands, its inverse range is 1.19 Å⁻¹.", "The search can still miss a lower structure. In 91 settled defects of a random sample, twelve further random starting structures at each charge that they held lowered the least energy at some Fermi level by over 0.1 eV in 11, in r²SCAN's first supercell. The median of those falls was 0.4 eV (17% of the gap), and the largest 1.9 eV. Counting unstable charges too, 27 of 424 states fell by over 0.1 eV. This record's search had one more round than was tested there, and how often that still misses a structure wasn't measured.", "At a charge of −1, the search's last stage replaced its earlier state, for a gain of under 0.5 eV. That earlier state could still be the lower in a larger supercell or a hybrid.", "To scale any error here, 0.1 eV is 7.1% of this crystal's gap in HSE06. The tests and other runs of ours that the methods' notes cite mostly used earlier builds of the programs."], "on r²SCAN+rVV10": ["Aligned by the mean electrostatic potential, HSE06's valence-band top lies 0.21 eV below r²SCAN+rVV10's, and its conduction-band bottom 0.12 eV above r²SCAN+rVV10's, whose gap is 1.09 eV with the supercell's settings. Unless it is said below, a deep level stays put while those edges move, so its depth changes by that edge's shift.", "With r²SCAN+rVV10, VASP also relaxed the states that are stable or nearly so in a larger supercell, of 120 atoms whose images lie 16.7 Å apart, and corrected them likewise. That changed their energies by −0.01 eV at +1 and −0.12 eV at −1. In that cell they and the perfect crystal were last relaxed with four k-points in place of one, which by itself changed their energies by up to 0.02 eV. The results include those changes, while the structures are the first cell's. Any other charge takes the change of the nearest one that was repeated. Counting from the valence-band top, the first cell alone gave (+1/−1) at 1.26 eV. Not all of that is settled.", "At a charge of +1, it has 6 Se at 2.88 to 3.27 Å and 3 Sb at 3.06 to 3.15 Å. At a charge of −1, it has 4 Se at 2.72 to 2.96 Å and 1 Sb at 2.97 Å, and one Sb atom has moved 1.5 Å away from it.", "From its element at 0 K, whatever else that would form, it costs 2.04 eV less.", "A charge more negative than 0 would be unusual for this defect, and isn't counted. Whether a charge more negative than +1 is stable isn't known, since that turns on an energy that this method can't give.", "These numbers aren't settled, and are only for information. With the Fermi level at the valence-band top, the formation energy came out at 2.44 eV at a charge of −1. Counted from the valence-band top, the runs put the level (+1/−1) at 1.20 eV.", "The chemical potentials rest on energies at 0 K in r²SCAN+rVV10, by our DFT code, of the elements, the host and any competing phases, each relaxed within its symmetry and searched for lower magnetic states in small cells. Those phases were picked from lists of known and predicted crystals by earlier calculations and learned potentials' estimates, so one may have been missed. Unmeasured cells that seem to be only the host with a little of the guest weren't counted.", "The potentials depend on a compound of which our lists have no measured structure. If it isn't really so stable, the defect would usually cost less."], "on HSE06": ["Our DFT code then relaxed the perfect cell and two of the defect's structures in HSE06, on the same lattice but without dispersion forces. The perfect cell's atoms moved by up to 0.03 Å, which gained 0.14 eV, and the defect's structures were given the same moves beforehand. The valence-band top and the gap of 1.44 eV are HSE06's by our DFT code for the crystal's own cell, whose atoms were relaxed likewise, but on a k-mesh and with its symmetry kept. That widened the gap by 0.03 eV.", "The study in r²SCAN has these doubts. A charge more negative than 0 would be unusual for this defect, and isn't counted. Whether a charge more negative than +1 is stable isn't known, since that turns on an energy that this method can't give. The hybrid started only from its structures, so a level beside a charge of −1 isn't settled here either.", "At each structure's end our DFT code searched for a lower electronic state, with the net spin free. The atoms were held in that search, so it can miss a state that is lower only once they have moved. For the states that count it found none more than 0.03 eV lower.", "With r²SCAN+rVV10, VASP also relaxed the states that are stable or nearly so in a larger supercell, of 120 atoms whose images lie 16.7 Å apart, and corrected them likewise. That changed their energies by −0.01 eV at +1 and −0.12 eV at −1. In that cell they and the perfect crystal were last relaxed with four k-points in place of one, which by itself changed their energies by up to 0.02 eV. HSE06 wasn't run in that cell, and its energies at those charges are given the same changes. Any other charge takes the change of the nearest one that was repeated.", "As the Fermi level rises through the gap, the defect's charge seems to go from +1 to −1. (+1/−1) isn't settled, and came out 1.27 eV above the valence-band top and 0.17 eV below the conduction-band bottom. It takes more than one electron at once (negative U), and there the charge 0 lies 0.17 eV higher by a hydrogen-like estimate.", "Counting from the valence-band top, the study from r²SCAN+rVV10's energies, in HSE06's gap of 1.41 eV on r²SCAN's structure, has (+1/−1) at 1.20 eV. Not all of that study's levels are settled.", "At a charge of +1, it has 6 Se at 2.88 to 3.27 Å and 3 Sb at 3.08 to 3.17 Å. At a charge of −1, it has 4 Se at 2.74 to 2.99 Å and 1 Sb at 2.96 Å, and one Sb atom has moved 1.5 Å away from it.", "The defect's own relaxation in HSE06 gained 0.02 eV at +1 and 0.03 eV at −1."], "on DD-RSH-CAM": ["Our DFT code then relaxed the perfect cell and two of the defect's structures in DD-RSH-CAM, on the same lattice but without dispersion forces. The perfect cell's atoms moved by up to 0.03 Å, which gained 0.07 eV, and the defect's structures were given the same moves beforehand. The valence-band top and the gap of 1.37 eV are DD-RSH-CAM's by our DFT code for the crystal's own cell, whose atoms were relaxed likewise, but on a k-mesh and with its symmetry kept. That widened the gap by 0.02 eV. DD-RSH-CAM's share of exact exchange falls from 100% at short range to 7% at long range, which is the inverse of the crystal's electronic permittivity, and is half way between at 0.4 Å.", "The study in r²SCAN has these doubts. A charge more negative than 0 would be unusual for this defect, and isn't counted. Whether a charge more negative than +1 is stable isn't known, since that turns on an energy that this method can't give. The hybrid started only from its structures, so a level beside a charge of −1 isn't settled here either.", "At each structure's end our DFT code searched for a lower electronic state, with the net spin free. The atoms were held in that search, so it can miss a state that is lower only once they have moved. For the states that count it found none more than 0.03 eV lower.", "With r²SCAN+rVV10, VASP also relaxed the states that are stable or nearly so in a larger supercell, of 120 atoms whose images lie 16.7 Å apart, and corrected them likewise. That changed their energies by −0.01 eV at +1 and −0.12 eV at −1. In that cell they and the perfect crystal were last relaxed with four k-points in place of one, which by itself changed their energies by up to 0.02 eV. DD-RSH-CAM wasn't run in that cell, and its energies at those charges are given the same changes. Any other charge takes the change of the nearest one that was repeated.", "As the Fermi level rises through the gap, the defect's charge seems to go from +1 to −1. (+1/−1) isn't settled, and came out 1.20 eV above the valence-band top and 0.17 eV below the conduction-band bottom. It takes more than one electron at once (negative U), and there the charge 0 lies 0.17 eV higher by a hydrogen-like estimate.", "Counting from the valence-band top, the study from r²SCAN+rVV10's energies, in HSE06's gap of 1.4 eV, has (+1/−1) at 1.20 eV. That puts (+1/−1) 0.21 eV below HSE06's conduction-band bottom. Not all of that study's levels are settled.", "At a charge of +1, it has 6 Se at 2.88 to 3.27 Å and 3 Sb at 3.08 to 3.17 Å. At a charge of −1, it has 4 Se at 2.73 to 2.98 Å and 1 Sb at 2.97 Å, and one Sb atom has moved 1.5 Å away from it.", "The defect's own relaxation in DD-RSH-CAM gained 0.01 eV at +1 and 0.02 eV at −1."]}, "run_times": ["HSE06 single point, with a search for lower states, in our DFT code (60 atoms): 978 s on 8 vCPUs (Intel Xeon).", "HSE06 relaxation, with a search for lower states, in our DFT code, 3 runs (60 to 61 atoms): 352 to 741 s each on 8 vCPUs (AMD EPYC, Intel Xeon).", "HSE06 band edges of the host in our DFT code (20 atoms): 21 s on 16 vCPUs (AMD EPYC).", "HSE06 relaxation of the host's own cell in our DFT code (20 atoms): 90 s on 8 vCPUs (AMD EPYC).", "HSE06 band edges of the host in our DFT code (20 atoms): 42 s on 8 vCPUs (Intel Xeon).", "DD-RSH-CAM single point, with a search for lower states, in our DFT code (60 atoms): 893 s on 8 vCPUs (Intel Xeon).", "DD-RSH-CAM relaxation, with a search for lower states, in our DFT code, 3 runs (60 to 61 atoms): 521 to 1,747 s each on 8 vCPUs (Intel Xeon).", "DD-RSH-CAM band edges of the host in our DFT code (20 atoms): 33 s on 16 vCPUs (AMD EPYC).", "DD-RSH-CAM relaxation of the host's own cell in our DFT code (20 atoms): 147 s on 8 vCPUs (AMD EPYC).", "DD-RSH-CAM band edges of the host in our DFT code (20 atoms): 92 s on 8 vCPUs (AMD EPYC).", "HSE06 single point of a reference in our DFT code (1 atoms): 14 s on 8 vCPUs (AMD EPYC).", "r²SCAN+rVV10 single point, with a search for lower states, in our DFT code, 3 runs (60 to 61 atoms): 75 to 218 s each on 8 vCPUs (AMD EPYC, Intel Xeon).", "r²SCAN+rVV10 single point of a reference in our DFT code (1 atoms): 5 s on 8 vCPUs (Intel Xeon)."]}